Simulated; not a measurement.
{"formula": "TaBr5", "space_group": "C2/m", "property": "band gap", "method": {"name": "HSE06, without phonons or spin–orbit coupling, but for the values that name the coupling", "program": "dft", "known_error": ""}, "notes": ["HSE06's band edges were sought on its k-mesh, at points where the ground state's bands lie at or near their edges, and where its own levels pointed to a narrower gap. So a place that symmetry doesn't fix is usually taken from those bands, and is only rough.", "The change that spin–orbit coupling makes to the gap is from HSE06 made self-consistent with it.", "Coordinates of k are in the reciprocal axes of the conventional cell."], "structure": {"cell": {"a": 19.376, "b": 18.675, "c": 6.13, "beta": 90.54}, "sites": [["Ta", "4g", 0, 0.1107, 0], ["Ta", "8j", 0.1668, 0.3893, 0.4869], ["Br", "4i", 0.0525, 0, 0.2326], ["Br", "4i", 0.2808, 0, 0.7426], ["Br", "4i", 0.3857, 0, 0.2843], ["Br", "8j", 0.056, 0.1934, 0.248], ["Br", "8j", 0.0635, 0.4013, 0.2499], ["Br", "8j", 0.1033, 0.0984, 0.7692], ["Br", "8j", 0.1109, 0.307, 0.7332], ["Br", "8j", 0.2228, 0.3068, 0.2417], ["Br", "8j", 0.2297, 0.0984, 0.2765]], "relaxed_in": "r²SCAN+rVV10", "starting_structure": "a measured one from the Crystallography Open Database"}, "values": {"band_gap_eV": 2.91, "gap_type": "indirect", "valence_top_at": "Γ", "conduction_bottom_at": "zone-boundary point k = (1, 0, 0)", "least_direct_gap_eV": 2.97, "least_direct_gap_at": "near k = (0, 0, 0.14)", "band_gap_with_spin_orbit_eV": 2.81, "least_direct_gap_with_spin_orbit_eV": 2.84}, "ground_state": {"method": "r²SCAN+rVV10", "program": "dft", "energy_above_hull_meV_per_atom": 0, "band_gap_eV": 2.2, "band_gap_with_spin_orbit_eV": 2.11, "magnetic_order": "none"}, "run_times": {"this_property": ["HSE06 single point with band energies, 2 runs (36 atoms, 4 k-points): 17 s (bands at 2 k-points) and 32 s (bands at 6 k-points) on 32 vCPUs (AMD EPYC).", "HSE06+SOC single point with band energies (36 atoms, 4 k-points, bands at 2 k-points): 1.7 min on 32 vCPUs (AMD EPYC).", "Together these used 82 vCPU-minutes."]}}